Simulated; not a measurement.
{"material": "amorphous Ta₀.₆Hf₀.₄O₂.₃ on monolayer MoS₂", "family": "amorphous insulators on monolayer channels", "design": {"channel": "MoS2", "host": "Ta", "guest": "Hf", "share": 0.4, "nitrogen": 0}, "what": "one periodic stack of amorphous Ta₀.₆Hf₀.₄O₂.₃ and monolayer MoS₂, with two interfaces", "formula": "Hf13Mo12Ta20H8O80S24", "method": "A stack is periodic, with one perfect trigonal prismatic sheet of 12 formula units between the two faces of a film of the insulator. The film was melted and quenched alone by the learned potential PET-MAD, with every mass set to 25 u, and four hydrogens on each face, which extra anions balance (two H₂O in an oxide). Restraints kept it within 21 Å, the anions apart, and each hydrogen on an anion near its face. That potential, with D3's dispersion, laid the sheet on the film and set the stack's height. Then r²SCAN+rVV10 relaxed its atoms for up to about eight steps at Γ, and r²SCAN at one other k-point lined up the sheet and the film's middle by the potentials at their atoms. The insulator's edges are medians over 6 cells of the glass alone, which PET-MAD quenched and r²SCAN relaxed. They are from PBE0 with 1/ε∞ of exact exchange, in one snapshot of PET-MAD's zero-point and 300 K vibrations. The sheet is cut from the 2H crystal, as r²SCAN+rVV10 relaxes that. Its edges are the free sheet's in HSE06, each moved as spin–orbit coupling moves r²SCAN's. The code is our DFT code, but for the crystal, the spin–orbit shifts and the glass's ε∞, which are VASP's.", "check_against_measurements": {"summary": "This method failed its check, against 20 barriers for holes by photoemission on MoS₂ and WS₂ of one or more layers. A change of insulator was 1.31 eV off (root mean square), where 0.5 was allowed and predicting no change gives 1.28. The values were 1.0 eV off, and the worst, one each of TiO₂ and ZnO, 2.5 eV. Three changes of channel on silica were 0.95 eV off, against 0.57. Six conduction edges by internal photoemission were from 0.4 eV too low to 1.4 eV too high. These figures are from before hydrogen was tethered to the anions in the melt. The channel's gap, which the barrier for electrons subtracts, is unchecked, as are the density, the permittivity and the bonds.", "properties": {}}, "caveats": ["The barriers rest on the dipoles of the film's faces, which the potential and the assumed amount of hydrogen set, and the standard errors leave that out. The potential feels no long-range field, and nothing keeps a film unpolarised. So a stack's barriers are for the film's middle, between faces whose own can differ by 2 eV. An insulator that is grown on a sheet may meet it quite differently, and its screening of the sheet's gap isn't included.", "A stack has a gap if r²SCAN gives it over 0.3 eV at its one k-point. The others are averaged in, and the mean is unsound if they are the majority.", "By our own rule, a cell is partly crystallised if its cations' strongest Bragg peak is over half a perfect crystal's. Glassy ones have 0.15 to 0.4 of it, and some lie between.", "The hybrid's gaps of these glasses can miss those of real films by about 2 eV either way. Silica's is 9.9 eV against a measured 8.9 (Afanas'ev and Stesmans, 2000).", "The quick quench leaves defects in some films, such as molecules of water, or silicon with under four anions."], "this_stack": {"electron_barrier_ev": 1.305, "hole_barrier_ev": 2.24, "r2scan_gap_at_one_k_point_ev": 2.137}, "mean_of_all_stacks": {"electron_barrier_ev": 1.571, "hole_barrier_ev": 1.972, "percent_with_a_gap": 100.0}, "partly_crystallised": false, "strongest_bragg_peak_of_the_cations": 0.309, "closest_pair_across_without_hydrogen": {"atoms": "S–O", "angstrom": 2.93}, "hydrogens_on_no_anion": 0, "oxygens_with_two_or_more_hydrogens": 1, "quench_ps": 13.8, "structure_from_learned_potential": {"lattice_angstrom": [[11.0, 0.0, 0.0], [-5.5, 9.526, 0.0], [0.0, 0.0, 26.062]], "sites_fractional": [["Mo", 0.1763, 0.6706, 0.0676], ["S", 0.8445, 0.3379, 0.0089], ["S", 0.8441, 0.3394, 0.128], ["Mo", 0.3432, 0.004, 0.0679], ["S", 0.0098, 0.671, 0.0079], ["S", 0.0103, 0.6716, 0.1274], ["Mo", 0.178, 0.1713, 0.0688], ["S", 0.844, 0.8384, 0.0082], ["S", 0.8438, 0.8371, 0.1274], ["Mo", 0.3436, 0.5036, 0.0684], ["S", 0.0122, 0.1721, 0.0099], ["S", 0.0111, 0.1712, 0.1285], ["Mo", 0.5102, 0.8374, 0.0678], ["S", 0.1772, 0.5031, 0.0086], ["S", 0.178, 0.5058, 0.1279], ["Mo", 0.5102, 0.3378, 0.0682], ["S", 0.1767, 0.0049, 0.0084], ["S", 0.1764, 0.0034, 0.1276], ["Mo", 0.6767, 0.6706, 0.0676], ["S", 0.3436, 0.3374, 0.0088], ["S", 0.3445, 0.3383, 0.128], ["Mo", 0.8446, 0.0047, 0.0684], ["S", 0.5089, 0.6697, 0.0085], ["S", 0.5106, 0.6712, 0.1275], ["Mo", 0.6774, 0.1719, 0.0686], ["S", 0.3441, 0.838, 0.0081], ["S", 0.3425, 0.8368, 0.1271], ["Mo", 0.844, 0.505, 0.068], ["S", 0.5109, 0.1714, 0.0087], ["S", 0.5094, 0.1712, 0.1277], ["Mo", 0.0102, 0.8373, 0.0677], ["S", 0.6769, 0.5037, 0.0082], ["S", 0.6772, 0.505, 0.1274], ["Mo", 0.0111, 0.3381, 0.0688], ["S", 0.6781, 0.0066, 0.0091], ["S", 0.6773, 0.0043, 0.1277], ["O", 0.7589, 0.8561, 0.6214], ["O", 0.9998, 0.5683, 0.7083], ["O", 0.9198, 0.4134, 0.6204], ["O", 0.941, 0.6239, 0.501], ["O", 0.05, 0.3288, 0.4544], ["Ta", 0.9871, 0.826, 0.8216], ["Ta", 0.0508, 0.4499, 0.674], ["O", 0.4798, 0.1349, 0.312], ["O", 0.2135, 0.563, 0.631], ["O", 0.4801, 0.0155, 0.7772], ["Ta", 0.8855, 0.9747, 0.5693], ["O", 0.9812, 0.3828, 0.3388], ["O", 0.894, 0.616, 0.3614], ["O", 0.2537, 0.7072, 0.7908], ["O", 0.6765, 0.4853, 0.4596], ["O", 0.6476, 0.8513, 0.9147], ["O", 0.8799, 0.675, 0.7727], ["Ta", 0.9836, 0.7425, 0.7095], ["Ta", 0.0106, 0.0957, 0.6993], ["O", 0.8779, 0.1559, 0.5733], ["O", 0.0917, 0.6457, 0.2775], ["O", 0.6116, 0.6141, 0.5527], ["O", 0.5206, 0.335, 0.7821], ["Hf", 0.5786, 0.8673, 0.6566], ["O", 0.6089, 0.8835, 0.8081], ["O", 0.2834, 0.4881, 0.4071], ["Hf", 0.4572, 0.076, 0.6191], ["Ta", 0.6239, 0.766, 0.8561], ["Ta", 0.0289, 0.2098, 0.8353], ["O", 0.1436, 0.1477, 0.4211], ["Ta", 0.2996, 0.3303, 0.4206], ["O", 0.4264, 0.3192, 0.3775], ["O", 0.4993, 0.9762, 0.2359], ["Ta", 0.3744, 0.5561, 0.7009], ["O", 0.462, 0.1734, 0.4659], ["Hf", 0.8719, 0.2704, 0.4012], ["O", 0.2371, 0.3014, 0.8421], ["O", 0.7704, 0.1231, 0.4634], ["O", 0.8263, 0.1558, 0.816], ["O", 0.2415, 0.7565, 0.4899], ["O", 0.2681, 0.0699, 0.6161], ["O", 0.5632, 0.6662, 0.6662], ["O", 0.5892, 0.7854, 0.4395], ["O", 0.7541, 0.064, 0.3721], ["Hf", 0.5496, 0.7279, 0.5171], ["Ta", 0.2288, 0.5894, 0.8429], ["Hf", 0.7022, 0.6343, 0.6232], ["Ta", 0.0205, 0.2861, 0.5268], ["O", 0.0269, 0.7516, 0.8744], ["O", 0.4026, 0.7435, 0.7059], ["O", 0.5177, 0.9532, 0.4955], ["O", 0.3861, 0.3718, 0.4832], ["Hf", 0.5081, 0.1908, 0.3819], ["O", 0.1686, 0.8393, 0.676], ["O", 0.9168, 0.7289, 0.6371], ["O", 0.1974, 0.6703, 0.3828], ["Hf", 0.1184, 0.8703, 0.5963], ["O", 0.3157, 0.8777, 0.5832], ["O", 0.7279, 0.4786, 0.5739], ["Ta", 0.6197, 0.3427, 0.7217], ["Hf", 0.3182, 0.8672, 0.737], ["Ta", 0.2658, 0.6806, 0.5651], ["O", 0.2139, 0.9444, 0.4236], ["O", 0.5985, 0.5539, 0.8678], ["O", 0.9676, 0.4965, 0.4258], ["O", 0.9548, 0.1453, 0.9014], ["O", 0.2004, 0.1817, 0.6933], ["Ta", 0.9047, 0.5001, 0.5586], ["Hf", 0.1806, 0.5625, 0.4496], ["Ta", 0.8567, 0.6041, 0.4366], ["O", 0.2125, 0.9839, 0.519], ["O", 0.7211, 0.994, 0.7125], ["O", 0.4595, 0.7517, 0.5862], ["Hf", 0.5429, 0.3516, 0.5175], ["O", 0.4698, 0.9855, 0.4041], ["O", 0.9053, 0.7953, 0.439], ["O", 0.0127, 0.1029, 0.5089], ["O", 0.6173, 0.0242, 0.6061], ["O", 0.0965, 0.496, 0.5312], ["O", 0.1669, 0.3157, 0.5721], ["O", 0.3531, 0.4143, 0.655], ["O", 0.961, 0.8641, 0.5459], ["Hf", 0.4306, 0.4243, 0.8211], ["O", 0.0748, 0.4064, 0.8347], ["O", 0.0372, 0.0678, 0.6205], ["O", 0.9803, 0.2509, 0.6801], ["O", 0.4532, 0.5362, 0.7609], ["O", 0.5661, 0.1938, 0.5559], ["O", 0.0164, 0.1335, 0.7699], ["Ta", 0.3388, 0.9598, 0.4738], ["O", 0.7195, 0.2532, 0.7392], ["O", 0.0727, 0.0289, 0.8466], ["O", 0.7206, 0.9217, 0.5285], ["O", 0.1892, 0.4699, 0.7269], ["Ta", 0.6259, 0.966, 0.4247], ["O", 0.1877, 0.6643, 0.8987], ["O", 0.4162, 0.3121, 0.5776], ["Hf", 0.6868, 0.1094, 0.5369], ["O", 0.0813, 0.6727, 0.5826], ["O", 0.8437, 0.3255, 0.5225], ["O", 0.4069, 0.6043, 0.8547], ["O", 0.7042, 0.5147, 0.6866], ["O", 0.341, 0.6096, 0.5077], ["O", 0.7095, 0.2938, 0.3928], ["O", 0.5005, 0.2318, 0.6721], ["O", 0.1335, 0.8632, 0.7681], ["O", 0.9452, 0.9003, 0.7109], ["Ta", 0.6746, 0.0638, 0.771], ["Ta", 0.2563, 0.2452, 0.6176], ["O", 0.8076, 0.8081, 0.8401], ["Ta", 0.0359, 0.5741, 0.3443], ["O", 0.4614, 0.9697, 0.6794], ["Hf", 0.0673, 0.9737, 0.4657], ["H", 0.1697, 0.7232, 0.261], ["H", 0.4824, 0.0717, 0.2866], ["H", 0.5884, 0.9805, 0.2395], ["H", 0.5122, 0.038, 0.2075], ["H", 0.1021, 0.0362, 0.8819], ["H", 0.8618, 0.0687, 0.9095], ["H", 0.1208, 0.7045, 0.8935], ["H", 0.6873, 0.5563, 0.8667]]}, "structure_after_r2scan": {"lattice_angstrom": [[11.0, 0.0, 0.0], [-5.5, 9.526, 0.0], [0.0, 0.0, 26.062]], "sites_fractional": [["Mo", 0.2005, 0.6755, 0.0648], ["S", 0.8679, 0.3422, 0.0056], ["S", 0.8677, 0.3433, 0.1257], ["Mo", 0.3671, 0.0084, 0.065], ["S", 0.0334, 0.6755, 0.0052], ["S", 0.0344, 0.676, 0.125], ["Mo", 0.2015, 0.1758, 0.0661], ["S", 0.8672, 0.8432, 0.0051], ["S", 0.8673, 0.8419, 0.1252], ["Mo", 0.3673, 0.509, 0.0656], ["S", 0.0359, 0.1764, 0.0067], ["S", 0.0344, 0.1758, 0.126], ["Mo", 0.5341, 0.8425, 0.0651], ["S", 0.2004, 0.5077, 0.0055], ["S", 0.2009, 0.51, 0.1254], ["Mo", 0.5342, 0.3428, 0.0655], ["S", 0.2005, 0.0096, 0.0053], ["S", 0.2007, 0.0078, 0.1253], ["Mo", 0.7005, 0.6759, 0.0651], ["S", 0.3673, 0.3423, 0.0056], ["S", 0.3681, 0.343, 0.1257], ["Mo", 0.8679, 0.0094, 0.0658], ["S", 0.533, 0.6749, 0.0054], ["S", 0.5343, 0.6763, 0.1252], ["Mo", 0.7013, 0.1763, 0.0659], ["S", 0.3677, 0.8423, 0.0048], ["S", 0.3665, 0.8413, 0.1247], ["Mo", 0.8674, 0.5092, 0.0653], ["S", 0.5347, 0.1761, 0.0057], ["S", 0.5333, 0.1752, 0.1253], ["Mo", 0.0338, 0.8423, 0.0651], ["S", 0.7006, 0.509, 0.0053], ["S", 0.701, 0.5098, 0.1252], ["Mo", 0.0342, 0.3425, 0.0659], ["S", 0.7019, 0.0111, 0.0061], ["S", 0.7005, 0.0087, 0.1255], ["O", 0.7517, 0.8519, 0.6224], ["O", 0.989, 0.5657, 0.7092], ["O", 0.9169, 0.4138, 0.6213], ["O", 0.9353, 0.6201, 0.5013], ["O", 0.0468, 0.3264, 0.4556], ["Ta", 0.9875, 0.8337, 0.8235], ["Ta", 0.0455, 0.4496, 0.676], ["O", 0.4877, 0.1438, 0.3148], ["O", 0.2088, 0.5628, 0.6328], ["O", 0.4731, 0.014, 0.7803], ["Ta", 0.8766, 0.9703, 0.5693], ["O", 0.9733, 0.3785, 0.3411], ["O", 0.8846, 0.609, 0.3629], ["O", 0.2436, 0.7044, 0.7905], ["O", 0.6669, 0.484, 0.4621], ["O", 0.6374, 0.8624, 0.9077], ["O", 0.8819, 0.6773, 0.7759], ["Ta", 0.9809, 0.7423, 0.712], ["Ta", 0.9928, 0.0875, 0.7], ["O", 0.8691, 0.1517, 0.5737], ["O", 0.0855, 0.6423, 0.28], ["O", 0.5998, 0.6048, 0.5537], ["O", 0.5105, 0.3314, 0.7836], ["Hf", 0.5743, 0.8666, 0.6566], ["O", 0.6046, 0.8739, 0.7991], ["O", 0.2775, 0.4867, 0.4086], ["Hf", 0.4502, 0.0747, 0.6211], ["Ta", 0.6183, 0.767, 0.8522], ["Ta", 0.0126, 0.2108, 0.8348], ["O", 0.135, 0.1414, 0.4226], ["Ta", 0.2886, 0.3261, 0.4229], ["O", 0.4173, 0.317, 0.3803], ["O", 0.5044, 0.9852, 0.2378], ["Ta", 0.3676, 0.5565, 0.7014], ["O", 0.4523, 0.1709, 0.4687], ["Hf", 0.8649, 0.2678, 0.4034], ["O", 0.2242, 0.3171, 0.8406], ["O", 0.7648, 0.1193, 0.4651], ["O", 0.8068, 0.1514, 0.8145], ["O", 0.2375, 0.7555, 0.4927], ["O", 0.2588, 0.0652, 0.6176], ["O", 0.5531, 0.6621, 0.6655], ["O", 0.5801, 0.7834, 0.4402], ["O", 0.7453, 0.064, 0.3734], ["Hf", 0.5421, 0.7223, 0.5178], ["Ta", 0.2176, 0.5767, 0.839], ["Hf", 0.6964, 0.6317, 0.6246], ["Ta", 0.014, 0.2828, 0.528], ["O", 0.0335, 0.7636, 0.8755], ["O", 0.398, 0.7459, 0.7057], ["O", 0.5115, 0.954, 0.4961], ["O", 0.3752, 0.368, 0.4855], ["Hf", 0.5037, 0.1927, 0.3851], ["O", 0.1654, 0.8374, 0.6773], ["O", 0.9115, 0.7281, 0.6394], ["O", 0.1906, 0.6691, 0.3852], ["Hf", 0.1104, 0.8666, 0.5979], ["O", 0.3102, 0.8756, 0.5861], ["O", 0.7235, 0.4781, 0.576], ["Ta", 0.607, 0.3395, 0.7225], ["Hf", 0.3145, 0.8685, 0.7386], ["Ta", 0.2603, 0.6788, 0.5662], ["O", 0.2032, 0.9378, 0.4252], ["O", 0.5948, 0.5578, 0.8659], ["O", 0.9623, 0.4935, 0.4273], ["O", 0.9327, 0.1434, 0.8998], ["O", 0.1835, 0.1704, 0.6953], ["Ta", 0.8996, 0.4984, 0.5596], ["Hf", 0.1758, 0.5618, 0.451], ["Ta", 0.8469, 0.5989, 0.4377], ["O", 0.2039, 0.9801, 0.5208], ["O", 0.727, 0.9991, 0.709], ["O", 0.4555, 0.7506, 0.5861], ["Hf", 0.5336, 0.3531, 0.5209], ["O", 0.4608, 0.9858, 0.4059], ["O", 0.8953, 0.79, 0.4402], ["O", 0.0043, 0.0979, 0.5104], ["O", 0.6083, 0.0211, 0.6062], ["O", 0.0911, 0.4936, 0.533], ["O", 0.1585, 0.3103, 0.5737], ["O", 0.3363, 0.4068, 0.6583], ["O", 0.9515, 0.858, 0.5469], ["Hf", 0.4227, 0.4244, 0.8219], ["O", 0.0482, 0.4014, 0.8316], ["O", 0.0258, 0.0628, 0.6215], ["O", 0.9781, 0.2531, 0.6802], ["O", 0.4488, 0.533, 0.7601], ["O", 0.5603, 0.1952, 0.5584], ["O", 0.0001, 0.1325, 0.77], ["Ta", 0.3311, 0.9586, 0.4752], ["O", 0.7085, 0.2497, 0.7357], ["O", 0.0712, 0.0398, 0.8466], ["O", 0.7105, 0.9166, 0.5296], ["O", 0.184, 0.4755, 0.7303], ["Ta", 0.6168, 0.9642, 0.4259], ["O", 0.1792, 0.6506, 0.8956], ["O", 0.4073, 0.3103, 0.5809], ["Hf", 0.6787, 0.1089, 0.5379], ["O", 0.0753, 0.6712, 0.5833], ["O", 0.8394, 0.3243, 0.5232], ["O", 0.4028, 0.606, 0.8513], ["O", 0.6924, 0.5123, 0.6876], ["O", 0.3341, 0.6058, 0.509], ["O", 0.7044, 0.296, 0.3977], ["O", 0.4827, 0.2289, 0.6739], ["O", 0.1318, 0.8687, 0.7685], ["O", 0.9346, 0.8952, 0.7137], ["Ta", 0.6648, 0.0603, 0.7674], ["Ta", 0.2448, 0.2388, 0.6205], ["O", 0.8068, 0.8119, 0.8413], ["Ta", 0.0291, 0.57, 0.3463], ["O", 0.4667, 0.9776, 0.6828], ["Hf", 0.0586, 0.968, 0.467], ["H", 0.1609, 0.7135, 0.2602], ["H", 0.4884, 0.0837, 0.2875], ["H", 0.588, 0.9791, 0.2425], ["H", 0.5241, 0.0449, 0.2082], ["H", 0.1058, 0.0498, 0.8814], ["H", 0.8433, 0.0596, 0.9073], ["H", 0.1211, 0.6997, 0.8921], ["H", 0.6832, 0.5591, 0.8652]]}, "definitions": "The barrier for holes is the channel's valence edge less the insulator's, and that for electrons is the insulator's conduction edge less the channel's. By our own rule, the glass's valence edge passes over one filled level for every 20 anions, which in oxides usually puts it 0.2 to 0.7 eV under the highest, and with nitrogen can put it further. Its conduction edge passes over up to as many empty levels that are spread over fewer than ten atoms.", "run_times": ["r²SCAN and HSE06 on the channel in our DFT code, 2 runs (3 to 12 atoms): 8 to 30 s each on 16 vCPUs (AMD EPYC, Intel Xeon).", "melt, quench and vibrations of the glass with PET-MAD, 6 runs (99 atoms): 2,014 to 2,420 s each on 4 vCPUs (AMD EPYC).", "r²SCAN relaxation of the glass in our DFT code, 6 runs (99 atoms): 110 to 450 s each on 16 vCPUs (AMD EPYC, Intel Xeon).", "levels of the glass in our DFT code, once with HSE06 and twice with dielectric-dependent PBE0, 6 runs (99 atoms): 310 to 580 s each on 16 vCPUs (AMD EPYC, Intel Xeon).", "melt and quench of the film with PET-MAD, 16 runs (121 atoms): 1,759 to 2,041 s each on 4 vCPUs (AMD EPYC).", "relaxation of the sheet on the film with PET-MAD and D3, 16 runs (157 atoms): 407 to 778 s each on 4 vCPUs (AMD EPYC, Intel Xeon).", "r²SCAN+rVV10 relaxation of the stack in our DFT code, 16 runs (157 atoms): 81 to 252 s each on 16 vCPUs (AMD EPYC, Intel Xeon)."]}